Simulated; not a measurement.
{"formula": "Sr2In2O5", "space_group": "Ima2", "property": "electronic permittivity and Born charges", "method": {"name": "HSE06 perturbation theory, with the ions held, on the structure from r²SCAN", "program": "dft", "known_error": "In our tests of HSE06 on 19 crystals without moments, the electronic permittivity was typically 2% from the measured one, and at worst 35% too low."}, "notes": ["The indices and the reflectance, at normal incidence, hold well below the gap and above the vibrations, and the polarisability is by Clausius and Mossotti's relation. A single permittivity is a mean over directions, and the single index and the reflectance follow from the mean electronic permittivity. The principal indices are listed lowest first, and the birefringence is their spread.", "Tensors have x along a and y in the plane of a and b, and a Born tensor is that of the atom at its site's listed position, with a row for each direction of the field. An element's sites are numbered in the structure's order.", "The structure's stability wasn't tested in HSE06.", "The remaining notes are on the crystal's structure and ground state.", "The gap of an oxide of Zn, Cd, In or tetravalent Sn in r²SCAN is often half the real one."], "caution": "Some of these results are doubtful; see the notes after them.", "structure": {"cell": {"a": 15.86, "b": 6.066, "c": 5.836}, "sites": [["Sr", "8c", 0.107, 0.0251, 0], ["In", "4a", 0, 0, 0.4864], ["In", "4b", 0.25, 0.5634, 0.028], ["O", "4b", 0.25, 0.6177, 0.3858], ["O", "8c", 0.0162, 0.7441, 0.2403], ["O", "8c", 0.1385, 0.0781, 0.4435]], "relaxed_in": "r²SCAN", "starting_structure": "a measured one from the Crystallography Open Database"}, "values": {"electronic_permittivity": 3.62, "refractive_index": 1.9, "principal_refractive_indices": [1.892, 1.892, 1.924], "birefringence": 0.032, "reflectance_below_the_gap": 0.097, "electronic_polarisability_Å3_per_formula_unit": 15.6, "electronic_permittivity_tensor": [[3.7, 0, 0], [0, 3.58, 0], [0, 0, 3.58]], "born_charges_e": [{"site": "Sr", "mean": 2.44, "tensor": [[2.34, 0.12, -0.03], [-0.05, 2.56, -0.01], [-0.1, 0.08, 2.41]]}, {"site": "In1", "mean": 3.35, "tensor": [[3.28, 0.34, 0], [-0.29, 3.45, 0], [0, 0, 3.33]]}, {"site": "In2", "mean": 2.84, "tensor": [[3.16, 0, 0], [0, 2.56, 0.17], [0, -0.22, 2.8]]}, {"site": "O1", "mean": -2.16, "tensor": [[-2.07, 0, 0], [0, -1.99, -0.37], [0, -0.42, -2.42]]}, {"site": "O2", "mean": -2.28, "tensor": [[-1.82, 0.01, 0.01], [0.02, -2.58, -0.33], [0.02, -0.4, -2.46]]}, {"site": "O3", "mean": -2.17, "tensor": [[-2.7, 0.25, -0.11], [0.33, -1.99, 0.05], [-0.11, -0.02, -1.81]]}]}, "ground_state": {"method": "r²SCAN", "program": "dft", "energy_above_hull_meV_per_atom": 47, "magnetic_order": "none"}, "notes_on_the_results": {"notes": ["Where the gap without exact exchange is narrow or closed, as it is here, HSE06's electronic permittivity can be far off."]}, "run_times": {"this_property": ["HSE06 single point (18 atoms, 32 k-points): 89 s on 16 vCPUs (Intel Xeon).", "HSE06 DFPT permittivity and Born charges with their ground state (18 atoms, 32 k-points): 37 min on 16 vCPUs (Intel Xeon).", "Together these used 10 vCPU-hours."]}}